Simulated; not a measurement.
{"formula": "Ti3Co2Zn3", "space_group": "P-62m", "property": "relaxed structure and formation energy", "method": {"name": "r²SCAN", "program": "dft", "known_error": "On magnetic metals in our tests, it missed measured formation enthalpies by 0.08 eV per atom and volumes by 2% on average. Its competing phases and elements may have used any of our builds. Put on one zero, their energies agreed within 0.13 meV per atom in nine of ten, but about one magnetic run in fifty ended in another state."}, "notes": ["A learned potential took the relaxation's first steps, and DFT finished it. No distortion of lower symmetry was looked for, except any that an order of spins or orbitals brings, so the crystal may be unstable against one.", "The hull is built from a list of measured and predicted phases of these elements, in the same method. Most of those were relaxed by a learned potential and then loosely by DFT, which in a few left the potential's cell as it was.", "In our tests the cohesive energies of 22 transition metals missed by 0.4 eV per atom on average, and a compound carries its elements' errors in proportion.", "The states at the Fermi level are averaged over about 0.1 eV.", "The formation energy is relative to ω-Ti (lower in r²SCAN than its usual form), ferromagnetic fcc Co (lower in r²SCAN than its usual form) and hcp Zn.", "Our list of phases has no other structure of this formula, so none was compared.", "r²SCAN puts the magnetic metals Cr, Fe and Co too low in energy beside many of their compounds, so one that has been made can seem unstable, most of all where that element is among its competing phases. In our tests, the formation energies of CoSb, Co₂P, Zr₂Co, HfCo₂, FeGe, FeSi and Cr₃Si lay about 0.1 to 0.2 eV per atom above measured ones, but those of Pt's alloys with Cr or Fe (CrPt₃, FePt, FePt₃ and Fe₃Pt) lay about as far below.", "r²SCAN can give a metal moments that are too large, or that the real one lacks, and can choose the wrong order."], "values": {"formation_energy_eV_per_atom": -0.269, "energy_above_hull_meV_per_atom": 65, "cohesive_energy_eV_per_atom": 3.76, "band_gap_eV": 0.0, "states_at_fermi_level_per_eV_per_atom": 0.53, "unenhanced_sommerfeld_coefficient_mJ_per_K2_per_mol_of_atoms": 1.26, "density_g_per_cm3": 6.77, "volume_Å3_per_atom": 14.04, "magnetic_order": "antiferromagnetic", "kind_of_order_is_decided_in_this_method": true, "net_moment_μB_per_formula_unit": 0.0, "dimensions_of_bonding": 3, "is_polar": false, "nearest_neighbours_Å": {"Ti–Co": 2.47, "Zn–Zn": 2.61}, "neighbours": {"Ti": "4 Co at 2.47 Å, 6 Zn (2 at 2.74 and 4 at 2.86 Å) and 2 Ti at 2.93 Å", "Co": "6 Ti at 2.47 Å, 3 Zn at 2.65 Å and 2 Co at 2.93 Å", "Zn": "4 Zn (2 at 2.61 and 2 at 2.93 Å), 2 Co at 2.65 Å and 6 Ti (2 at 2.74 and 4 at 2.86 Å)"}, "lowest_mixture_of_other_formulas": [{"formula": "TiZn2", "space_group": "P6_3/mmc", "share_of_atoms": 0.5, "formation_energy_eV_per_atom": -0.29, "structure_is_from": "the Materials Project"}, {"formula": "Ti3Co4Zn", "space_group": "R-3m", "share_of_atoms": 0.333, "formation_energy_eV_per_atom": -0.363, "structure_is_from": "Alexandria"}, {"formula": "TiCo", "space_group": "Pm-3m", "share_of_atoms": 0.167, "formation_energy_eV_per_atom": -0.408, "structure_is_from": "the Materials Project"}], "energy_above_that_mixture_meV_per_atom": 65}, "structure": {"cell": {"a": 6.656, "c": 2.927}, "sites": [["Ti", "3f", 0.4252, 0, 0], ["Co", "2d", "1/3", "2/3", 0.5], ["Zn", "3g", 0.7732, 0, 0.5]], "relaxed_in": "r²SCAN", "before_relaxation": {"source": "a calculated one from the Alexandria database", "space_group": "P-62m", "cell": {"a": 6.696, "c": 2.956}, "sites": [["Ti", "3f", 0.4259, 0, 0], ["Co", "2d", "1/3", "2/3", 0.5], ["Zn", "3g", 0.7726, 0, 0.5]]}}, "notes_on_the_results": {"notes": ["The relaxed crystal is itself among the listed phases, one from Alexandria."]}, "run_times": {"relaxation_and_ground_state": ["The learned potential PET-OMat, first guess at the structure, which DFT may not use (8 atoms): 8 s on 4 vCPUs (Intel Xeon).", "r²SCAN single point, 8 runs (8 atoms): from 8 s (468 k-points, light settings) to 52 s (1,088 k-points, spin-polarised) on 4 vCPUs (AMD EPYC), summing to 3.0 min.", "r²SCAN single point, 3 runs (spin-polarised): from 17 s (8 atoms, 1,088 k-points) to 28 s (16 atoms, 234 k-points, light settings) on 16 vCPUs (AMD EPYC), summing to 72 s.", "r²SCAN relaxation (8 atoms, 468 k-points, spin-polarised, 5 steps): 16 s on 16 vCPUs (AMD EPYC).", "r²SCAN single point, 2 runs (16 atoms, 252 k-points, spin-polarised, light settings): 96 s to 1.7 min each on 4 vCPUs (AMD EPYC).", "r²SCAN single point, 4 runs (spin-polarised, light settings): from 68 s (16 atoms, 324 k-points) to 96 s (32 atoms, 144 k-points) on 16 vCPUs (AMD EPYC), summing to 5.3 min.", "r²SCAN single point with band energies (8 atoms, 1,088 k-points, bands at 228 k-points, spin-polarised): 26 s on 16 vCPUs (AMD EPYC).", "Together these used 2.4 vCPU-hours."]}}